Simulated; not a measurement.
{"formula": "CaMgOS", "space_group": "Pca2_1", "property": "orbital make-up of the electronic states", "method": {"name": "r²SCAN, with Löwdin's projections of the states", "program": "our DFT code", "known_error": "In our tests on 61 crystals, our DFT code and VASP agreed within 0.05 eV on a centre and 1 point on a share nine times in ten, but another choice of orbitals often changes a share by 10 to 60% of itself, and typically moves a centre by 0.1 eV, or by 0.3 for an early metal's d and 0.7 for a metal's p."}, "notes": ["Our DFT code projects the states on free atoms' orbitals, made orthogonal by Löwdin's method, and our own script averages over energy, so counts and shares are approximate.", "A shell's centre is the mean energy of the middle 80% of its filled states, over all its element's atoms, and its marks are the means around their 10% and 90% points. Its count includes its share of the bonds, so a formally empty shell has one too.", "What a shell has below the lowest energy that is counted, as in the 2s bands of N, O and F, is left out, so its count can be short.", "Energies are from the valence-band top, and states are counted down to −12 eV. A shell may have gaps between its marks, so its centre is a mean and needn't be a level. Weight in a distant band can pull a mark far out, and the centre too.", "The shares of the highest filled and the lowest empty state are means over any states that are degenerate with them. Those within 0.3 eV can differ, since a flatter band nearby can outweigh that state.", "The rest of the states lies in shells that aren't named, such as most elements' outer s, or in no orbital, as between the atoms. Most metals' empty p shells aren't projected on, so their neighbours' counts and shares take in part of that weight.", "The empty d shell of Ca is projected on for the shares, and not for the counts.", "The d shell of Ca is wide enough to take in part of the neighbours' states, so its weight in the filled states can be too high.", "The remaining notes are on the crystal's structure and ground state.", "The gap in r²SCAN is typically 20 to 30% too narrow, by our tests."], "structure": {"cell": {"a": 5.846, "b": 8.811, "c": 5.599}, "sites": [["Ca", "4a", 0.0004, 0.1668, 0], ["Mg", "4a", 0.1056, 0.5715, 0.0943], ["O", "4a", 0.0899, 0.5799, 0.4477], ["S", "4a", 0.0087, 0.1601, 0.4996]], "relaxed_in": "r²SCAN", "starting_structure": "a calculated one from the Open Quantum Materials Database"}, "values": {"filled_shells": {"O 2p": {"electrons_per_atom": 5.5, "centre_eV": -2.16, "lower_mark_eV": -3.3, "upper_mark_eV": -1.2}, "S 3p": {"electrons_per_atom": 5.4, "centre_eV": -1.21, "lower_mark_eV": -2.5, "upper_mark_eV": -0.5}}, "shares_within_0.3_eV_of_the_valence_band_top_percent": {"S 3p": 90, "Ca 3d": 4, "O 2p": 4, "the rest": 2}, "shares_within_0.3_eV_of_the_conduction_band_bottom_percent": {"Ca 3d": 90, "S 3p": 2, "the rest": 8}, "shares_of_the_highest_filled_state_percent": {"S 3p": 94, "O 2p": 4, "the rest": 1}, "shares_of_the_lowest_empty_state_percent": {"Ca 3d": 92, "the rest": 8}}, "ground_state": {"method": "r²SCAN", "program": "our DFT code", "energy_above_hull_meV_per_atom": 128, "magnetic_order": "none"}, "run_times": {"this_property": ["Our DFT code, r²SCAN single point with density of states, 2 runs (16 atoms, 75 k-points, 700-point k-mesh for the density of states): 42 to 51 s each on 16 vCPUs.", "Of these, the runs added for the analysis of the shells (methods run: r²SCAN) used 11 vCPU-minutes.", "Of these, the runs added for the analysis of the band edges (methods run: r²SCAN) used 14 vCPU-minutes.", "A calculation may also rest on runs that weren't added for it."]}}